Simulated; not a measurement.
{"formula": "TaRhAu2", "space_group": "Pmma", "property": "Mössbauer parameters", "of": {"nucleus": "197Au"}, "method": {"name": "r²SCAN", "program": "dft", "known_error": "Those of linear gold(I) were 11 to 38% too small, and those of square-planar gold(III) up to 1.9 mm/s off, most of all where the measured one is near zero."}, "notes": ["Spin–orbit coupling is left out, which can move the gradients at and beside Ta and Au. In our tests it moved some heavy elements' by next to nothing, and Bi's in Bi₂Se₃ by over half.", "Where the asymmetry is near 1, the signs and Vzz's axis say little."], "structure": {"cell": {"a": 4.438, "b": 3.318, "c": 9.109}, "sites": [["Ta", "2e", 0.25, 0, 0.1349], ["Rh", "2f", 0.25, 0.5, 0.9131], ["Au", "2e", 0.25, 0, 0.6617], ["Au", "2f", 0.25, 0.5, 0.3905]], "relaxed_in": "r²SCAN", "starting_structure": "a calculated one from the Alexandria database"}, "values": {"sites": {"Au1": {"isomer_shift_mm_per_s": null, "quadrupole_splitting_mm_per_s": 0.45, "Vzz_1e21_V_per_m2": 4.24, "asymmetry": 0.08, "Vzz_axis": "along c"}, "Au2": {"isomer_shift_mm_per_s": null, "quadrupole_splitting_mm_per_s": 1.29, "Vzz_1e21_V_per_m2": 11.0, "asymmetry": 0.81, "Vzz_axis": "along c"}}}, "ground_state": {"method": "r²SCAN", "program": "dft", "energy_above_hull_meV_per_atom": 45, "magnetic_order": "none"}, "notes_on_the_results": {"notes": ["The parameters are for atoms at rest. Velocities are for the γ ray of 77.3 keV. The splitting has the sign of eQVzz, for the ground level's tabulated quadrupole moment Q of +547 mb (Stone, IAEA, INDC(NDS)-0833, 2021). A site's number counts its element's sites in the structure's order.", "At Au1 the isomer shift comes out as +1.57 mm/s.", "At Au2 the isomer shift comes out as +2.04 mm/s.", "By Löwdin's projections in the DFT code, Au1's d orbitals hold 9.67 electrons, and dxy + dx²−y² − (dxz + dyz)/2 − dz² is +0.01, with z along the axis of Vzz; Au2's d orbitals hold 9.67 electrons, and dxy + dx²−y² − (dxz + dyz)/2 − dz² is +0.04, with z along the axis of Vzz. These counts move charge from anions to cations, so they compare only between sites with like neighbours, and to about 0.03 electron. A positive imbalance makes Vzz more positive, but uneven p orbitals, which aren't counted, often outweigh it.", "The isomer shift is against a source in Pt, from the density at the nucleus by a straight line that is fitted to the measured shifts of 12 sites. It misses those by nearly a fifth of their range, so the shift isn't given as a value."]}, "run_times": {"this_property": ["r²SCAN single point with electric field gradients (8 atoms, 3,024 k-points): 3.9 min on 4 vCPUs (Intel Xeon).", "r²SCAN single point with electric field gradients on a coarser k-mesh as a check (8 atoms, 1,400 k-points): 3.9 min on 4 vCPUs (Intel Xeon).", "r²SCAN single point (8 atoms, 640 k-points): 31 s on 4 vCPUs (AMD EPYC).", "Together these used 33 vCPU-minutes."]}}